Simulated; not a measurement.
{"formula": "Mg2Pd3Si2", "space_group": "R3m", "property": "relaxed structure and formation energy", "method": {"name": "r²SCAN", "program": "dft", "known_error": "On alloys and other crystals with few anions or none in our tests, it missed measured formation enthalpies by 0.05 eV per atom and volumes by 1.5% on average. Its competing phases and elements may have used any of our builds. Put on one zero, their energies agreed within 0.13 meV per atom in nine of ten, but about one magnetic run in fifty ended in another state."}, "notes": ["A learned potential took the relaxation's first steps, and DFT finished it. No distortion of lower symmetry was looked for, except any that an order of spins or orbitals brings, so the crystal may be unstable against one.", "The hull is built from a list of measured and predicted phases of these elements, in the same method. Most of those were relaxed by a learned potential and then loosely by DFT, which in a few left the potential's cell as it was.", "In our tests the cohesive energies of 22 transition metals missed by 0.4 eV per atom on average, and a compound carries its elements' errors in proportion.", "The states at the Fermi level are averaged over about 0.1 eV.", "A label such as Mg1 counts that element's sites, in the structure's order.", "The formation energy is relative to hcp Mg, fcc Pd (ferromagnetic in r²SCAN, unlike the real metal; the moments lower that metal by about 10 meV per Pd atom) and diamond Si.", "Our list of phases has no other structure of this formula, so none was compared."], "structure": {"cell": {"a": 4.291, "c": 20.586}, "sites": [["Mg", "3a", 0, 0, 0], ["Mg", "3a", 0, 0, 0.4802], ["Pd", "3a", 0, 0, 0.123], ["Pd", "3a", 0, 0, 0.6149], ["Pd", "3a", 0, 0, 0.8697], ["Si", "3a", 0, 0, 0.2449], ["Si", "3a", 0, 0, 0.7413]], "relaxed_in": "r²SCAN", "before_relaxation": {"source": "a calculated one from the Open Quantum Materials Database", "space_group": "R3m", "cell": {"a": 4.3, "c": 20.701}, "sites": [["Mg", "3a", 0, 0, 0], ["Mg", "3a", 0, 0, 0.4802], ["Pd", "3a", 0, 0, 0.1226], ["Pd", "3a", 0, 0, 0.6152], ["Pd", "3a", 0, 0, 0.8705], ["Si", "3a", 0, 0, 0.2447], ["Si", "3a", 0, 0, 0.7408]]}}, "values": {"formation_energy_eV_per_atom": -0.562, "energy_above_hull_meV_per_atom": 77, "cohesive_energy_eV_per_atom": 4.14, "band_gap_eV": 0.0, "states_at_fermi_level_per_eV_per_atom": 0.4, "unenhanced_sommerfeld_coefficient_mJ_per_K2_per_mol_of_atoms": 0.93, "density_g_per_cm3": 6.44, "volume_Å3_per_atom": 15.63, "magnetic_order": "none", "dimensions_of_bonding": 3, "is_polar": true, "nearest_neighbours_Å": {"Pd–Si": 2.51, "Mg–Pd": 2.53}, "neighbours": {"Mg1": "5 Pd (1 at 2.53, 1 at 2.68 and 3 at 2.70 Å) and 6 Si (3 at 2.92 and 3 at 3.07 Å)", "Mg2": "7 Pd (3 at 2.53, 3 at 2.73 and 1 at 2.77 Å) and 3 Si at 2.89 Å [3 more Si at 3.19 Å]", "Pd1": "4 Si (1 at 2.51 and 3 at 2.67 Å), 4 Mg at 2.53 Å and 3 Pd at 2.98 Å", "Pd2": "4 Si (3 at 2.59 and 1 at 2.60 Å), 4 Mg (3 at 2.70 and 1 at 2.77 Å) and 3 Pd at 2.96 Å", "Pd3": "4 Si (3 at 2.62 and 1 at 2.64 Å), 4 Mg (1 at 2.68 and 3 at 2.73 Å) and 6 Pd (3 at 2.96 and 3 at 2.98 Å)", "Si1": "7 Pd (1 at 2.51, 3 at 2.59 and 3 at 2.62 Å) and 3 Mg at 3.07 Å [3 more Mg at 3.19 Å]", "Si2": "5 Pd (1 at 2.60, 1 at 2.64 and 3 at 2.67 Å) and 6 Mg (3 at 2.89 and 3 at 2.92 Å)"}, "shortest_distances_of_other_pairs_Å": {"Mg–Mg": 3.91}, "lowest_mixture_of_other_formulas": [{"formula": "MgPd2Si", "space_group": "Cmcm", "share_of_atoms": 0.381, "formation_energy_eV_per_atom": -0.687, "structure_is_from": "OQMD"}, {"formula": "Mg4Pd4Si3", "space_group": "C2/c", "share_of_atoms": 0.349, "formation_energy_eV_per_atom": -0.617, "structure_is_by_analogy": true}, {"formula": "Mg4Pd7Si6", "space_group": "Im-3m", "share_of_atoms": 0.27, "formation_energy_eV_per_atom": -0.599, "structure_is_by_analogy": true}], "energy_above_that_mixture_meV_per_atom": 77}, "notes_on_the_results": {"notes": ["No lower state came from starting with parallel or opposed spins."]}, "run_times": {"relaxation_and_ground_state": ["The learned potential PET-MAD, first guess at the structure, which DFT may not use (7 atoms): 11 s on 4 vCPUs (AMD EPYC).", "r²SCAN single point, 12 runs: from 12 s (7 atoms, 338 k-points, light settings) to 33 s (14 atoms, 169 k-points, spin-polarised, light settings) on 4 vCPUs (Intel Xeon), summing to 4.6 min.", "r²SCAN relaxation (7 atoms, 392 k-points, 5 steps): 33 s on 4 vCPUs (Intel Xeon).", "r²SCAN single point with band energies (7 atoms, 500 k-points, bands at 213 k-points): 39 s on 4 vCPUs (Intel Xeon).", "Together these used 24 vCPU-minutes."]}}